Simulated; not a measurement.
{"formula": "TiCuSn", "space_group": "P6_3mc", "property": "magnetic moments under pressure", "method": {"name": "r²SCAN, from cells of slightly less and more volume with the shape and atoms relaxed, at 0 K", "program": "dft", "known_error": "In our tests of r²SCAN on three strongly magnetic metals, the net moment's fall with pressure was within 12% of the measured one in two of them, but three times too small in YFe₂, and in 29 crystals whose d ln m/d ln V was 1 or more, another meta-GGA found no magnetic order in half, and typically differed by a factor of two in the rest."}, "notes": ["The values leave out spin–orbit coupling."], "caution": "The crystal's structure or ground state is in some doubt; see the notes after the results.", "values": {"log_moment_slope_with_log_volume": 13.8, "hydrostatic_bulk_modulus_GPa": 90.9}, "structure": {"cell": {"a": 4.367, "c": 6.098}, "sites": [["Ti", "2a", 0, 0, 0], ["Cu", "2b", "1/3", "2/3", 0.2008], ["Sn", "2b", "1/3", "2/3", 0.7568]], "relaxed_in": "r²SCAN", "starting_structure": "a calculated one from the Materials Project"}, "ground_state": {"method": "r²SCAN", "program": "dft", "energy_above_hull_meV_per_atom": 8, "magnetic_order": "antiferromagnetic", "kind_of_order_is_decided_in_this_method": false}, "notes_on_the_results": {"notes": ["With 2% less and more volume (steps of 0.02 in ln V), and the shape and atoms relaxed, in the same magnetic order, the pressure changes by +1.92 and −1.72 GPa, which is a bulk modulus of 90.9 GPa. Each 1% of volume changes a by 0.13% and c by 0.74%.", "The integral of the spin density's size, which is 0.19 μB per atom, changes by −29.76% when squeezed and by +25.25% when stretched, so d ln m/d ln V is 13.75.", "The remaining notes are on the crystal's structure and ground state.", "The magnetic order is undecided, since the lowest states are too close to rank with confidence. Only some starts reach its moments, and DFT often gives such a metal moments that the real one lacks, so this one's may not be real."]}, "run_times": {"this_property": ["r²SCAN relaxation in a fixed cell, 7 runs (12 atoms, 450 k-points, spin-polarised): from 58 s (2 steps) to 4.7 min (4 steps) on 16 vCPUs, summing to 13 min."]}}